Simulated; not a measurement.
{"formula": "C14H11O4Rb", "space_group": "C2/c", "property": "one free layer's structure and bands, and the energy to peel it off the crystal", "method": {"name": "r²SCAN+rVV10, with HSE06 for the gap that is marked so", "program": "dft", "known_error": "In our tests its exfoliation energies lay within the wide scatter of measurements for three crystals and 35% under the one measurement for a fourth, the gaps of 11 monolayers were on average a fifth narrower than tunnelling spectra give on a substrate (which itself narrows them), and the ionisation energies of three dichalcogenides were within 0.15 eV of the usual values on a substrate, so that with the narrow gaps their affinities came out 0.4 to 0.6 eV too large, while wide-gap BN's ionisation energy was 1.5 eV too small. Those tests were all without HSE06."}, "notes": ["X lies along the layer's a, and Y along its b.", "The layer's values leave out spin–orbit coupling.", "The shortest contact between the crystal's layers is H–H.", "The layer was relaxed with about 14 Å of vacuum between its images, keeping its symmetry, and wasn't tested for distortions or unstable vibrations. Its cell is converged to about 0.3% by its stress, with any steps made between relaxations in fixed cells.", "The space group and the ground state are the bulk crystal's, as are the sizes of the errors in the later notes, though their warnings about the method hold for the layer too.", "The remaining notes are on the crystal's structure and ground state.", "The gap in r²SCAN+rVV10 is typically 20 to 30% too narrow, by our tests."], "caution": "Some of these results are doubtful; see the notes after them.", "values": {"exfoliation_energy_meV_per_Å2": 12.5, "exfoliation_energy_meV_per_atom": 9, "layer_band_gap_eV": 3.78, "layer_gap_is_direct": false, "layer_least_direct_gap_eV": 4.05, "layer_valence_top_at": "Γ", "layer_conduction_bottom_at": "X", "layer_band_gap_hse06_eV": 4.53, "layer_ionisation_energy_eV": 5.52, "layer_electron_affinity_eV": 1.74, "layer_magnetic_order": "none", "layer_thickness_between_outermost_nuclei_Å": 13.88, "layer_strain_when_freed_percent": {"least": -0.1, "greatest": 0.5}, "layer_spacing_in_the_crystal_Å": 14.4, "shortest_contact_between_layers_Å": 2.36}, "structure": {"free_layer": {"layer_group_in_its_standard_setting": "p2/b11", "cell": {"a": 3.771, "b": 11.268, "gamma": 90.0}, "columns": ["element", "x", "y", "height_Å"], "atoms": [["Rb", 0.1063, 0.25, 0.0], ["Rb", 0.8937, 0.75, 0.0], ["H", 0.128, 0.3748, -6.939], ["H", 0.872, 0.8748, -6.939], ["H", 0.0279, 0.0801, -6.278], ["H", 0.9721, 0.5801, -6.278], ["H", 0.4046, 0.239, -5.291], ["H", 0.5954, 0.739, -5.291], ["H", 0.0991, 0.6493, -3.966], ["H", 0.9009, 0.1493, -3.966], ["H", 0.4788, 0.8072, -2.989], ["H", 0.5212, 0.3072, -2.989], ["H", 0.5, 0.0, 0.0], ["H", 0.5, 0.5, 0.0], ["H", 0.4788, 0.6928, 2.989], ["H", 0.5212, 0.1928, 2.989], ["H", 0.0991, 0.8507, 3.966], ["H", 0.9009, 0.3507, 3.966], ["H", 0.4046, 0.261, 5.291], ["H", 0.5954, 0.761, 5.291], ["H", 0.0279, 0.4199, 6.278], ["H", 0.9721, 0.9199, 6.278], ["H", 0.128, 0.1252, 6.939], ["H", 0.872, 0.6252, 6.939], ["C", 0.1821, 0.4054, -5.931], ["C", 0.8179, 0.9054, -5.931], ["C", 0.0958, 0.5209, -5.563], ["C", 0.9042, 0.0209, -5.563], ["C", 0.335, 0.3288, -5.005], ["C", 0.665, 0.8288, -5.005], ["C", 0.1652, 0.5598, -4.274], ["C", 0.8348, 0.0598, -4.274], ["C", 0.4019, 0.367, -3.708], ["C", 0.5981, 0.867, -3.708], ["C", 0.3194, 0.4833, -3.343], ["C", 0.6806, 0.9833, -3.343], ["C", 0.3958, 0.5294, -1.978], ["C", 0.6042, 0.0294, -1.978], ["C", 0.3958, 0.9706, 1.978], ["C", 0.6042, 0.4706, 1.978], ["C", 0.3194, 0.0167, 3.343], ["C", 0.6806, 0.5167, 3.343], ["C", 0.4019, 0.133, 3.708], ["C", 0.5981, 0.633, 3.708], ["C", 0.1652, 0.9402, 4.274], ["C", 0.8348, 0.4402, 4.274], ["C", 0.335, 0.1712, 5.005], ["C", 0.665, 0.6712, 5.005], ["C", 0.0958, 0.9791, 5.563], ["C", 0.9042, 0.4791, 5.563], ["C", 0.1821, 0.0946, 5.931], ["C", 0.8179, 0.5946, 5.931], ["O", 0.3627, 0.6367, -1.728], ["O", 0.6373, 0.1367, -1.728], ["O", 0.4955, 0.4524, -1.088], ["O", 0.5045, 0.9524, -1.088], ["O", 0.4955, 0.0476, 1.088], ["O", 0.5045, 0.5476, 1.088], ["O", 0.3627, 0.8633, 1.728], ["O", 0.6373, 0.3633, 1.728]], "relaxed_in": "r²SCAN+rVV10"}, "bulk_crystal": {"cell": {"a": 28.891, "b": 3.753, "c": 11.281, "beta": 94.77}, "sites": [["Rb", "4e", 0, 0.4012, 0.25], ["H", "4a", 0, 0, 0], ["H", "8f", 0.1034, 0.0108, 0.7165], ["H", "8f", 0.1377, 0.3988, 0.8803], ["H", "8f", 0.183, 0.1144, 0.302], ["H", "8f", 0.218, 0.4677, 0.4668], ["H", "8f", 0.2406, 0.3856, 0.1777], ["C", "8f", 0.0687, 0.1028, 0.9858], ["C", "8f", 0.1159, 0.1843, 0.0423], ["C", "8f", 0.1284, 0.1079, 0.1617], ["C", "8f", 0.1483, 0.3377, 0.9724], ["C", "8f", 0.1733, 0.1793, 0.2096], ["C", "8f", 0.1929, 0.4116, 0.021], ["C", "8f", 0.2056, 0.3306, 0.1397], ["O", "8f", 0.0376, 0.0062, 0.0563], ["O", "8f", 0.0602, 0.1295, 0.8766]], "relaxed_in": "r²SCAN+rVV10", "starting_structure": "a measured one from the Crystallography Open Database"}}, "ground_state": {"method": "r²SCAN+rVV10", "program": "dft", "energy_above_hull_meV_per_atom": 145, "magnetic_order": "none"}, "notes_on_the_results": {"notes": ["Where the edges lie is less sure than the gap, since other valleys may come close.", "In HSE06, by the DFT code, at the same positions and without spin–orbit coupling, the layer's gap is 4.53 eV, indirect by 0.28 eV. The crystal's gap in HSE06 is 4.47 eV."]}, "run_times": {"this_property": ["r²SCAN+rVV10 single point, 12 runs (60 atoms): from 10 s (24 k-points) to 14 s (12 k-points, cell with vacuum) on 16 vCPUs (AMD EPYC), summing to 2.4 min.", "r²SCAN+rVV10 relaxation in a fixed cell, 7 runs (60 atoms): from 25 s (24 k-points, 9 steps) to 33 s (12 k-points, cell with vacuum, 9 steps) on 16 vCPUs (AMD EPYC), summing to 3.2 min.", "r²SCAN+rVV10 single point with band energies, 2 runs (60 atoms, 12 k-points, cell with vacuum): 28 s (bands at 20 k-points) and 36 s (bands at 42 k-points) on 16 vCPUs (AMD EPYC).", "HSE06 single point with band energies (60 atoms, 10 k-points, bands at 3 k-points, cell with vacuum): 53 s on 32 vCPUs (AMD EPYC).", "HSE06 single point with band energies (60 atoms, 10 k-points, bands at 4 k-points): 29 s on 16 vCPUs (AMD EPYC).", "Together these used 2.4 vCPU-hours."]}}